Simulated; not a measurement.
{"formula": "BaAg2GaSn", "space_group": "P4/nmm", "property": "plasma frequency and Fermi velocity", "method": {"name": "r²SCAN", "program": "The DFT code and BoltzTraP2 26.3.1", "known_error": "In our tests on 28 metals, its plasma frequencies missed the measured ones by 13% in the median and were mostly too high, most of all in the magnets Fe and FeSn, at 1.7 and 2.6 times the measured."}, "notes": ["BoltzTraP2 interpolated the bands from 1350 irreducible k-points. The sums over the Fermi surface are at 300 K, without spin–orbit coupling. The plasma frequency is Drude's, unscreened. All electrons are taken to have one mean free path λ, which isn't calculated. Correlations that make electrons heavier are left out."], "values": {"plasma_frequency_eV": 4.39, "rms_fermi_velocity_1e5_m_per_s": 5.74, "resistivity_times_mean_free_path_1e-16_ohm_m2": 18.1, "lowest_plasma_frequency_eV": 1.6, "highest_plasma_frequency_eV": 5.25, "resistivity_times_mean_free_path_along_best_axis_1e-16_ohm_m2": 12.9, "resistivity_times_mean_free_path_along_worst_axis_1e-16_ohm_m2": 98.3}, "structure": {"origin_choice": 2, "cell": {"a": 4.78, "c": 10.973}, "sites": [["Ba", "2c", 0.25, 0.25, 0.2412], ["Ag", "2a", 0.75, 0.25, 0], ["Ag", "2c", 0.25, 0.25, 0.651], ["Ga", "2c", 0.25, 0.25, 0.8937], ["Sn", "2b", 0.75, 0.25, 0.5]], "relaxed_in": "r²SCAN", "starting_structure": "a calculated one from the Open Quantum Materials Database"}, "ground_state": {"method": "r²SCAN", "program": "dft", "energy_above_hull_meV_per_atom": 65, "magnetic_order": "none"}, "notes_on_the_results": {"notes": ["The plasma frequency is 5.25 eV in the ab plane and 1.60 along c, with a root mean square of 4.39. On their own k-mesh, these sums have 0.56 states per eV and atom at the Fermi level.", "The resistivity times λ is 12.9 × 10⁻¹⁶ Ω m² in the ab plane and 98.3 along c, with a harmonic mean of 18.1."]}, "run_times": {"this_property": ["r²SCAN single point with band energies (10 atoms, 192 k-points, bands at 40 k-points): 27 s on 4 vCPUs (Intel Xeon).", "r²SCAN single point with band energies, 9 runs (10 atoms, 192 k-points): from 7 s (bands at 92 k-points) to 35 s (bands at 675 k-points) on 16 vCPUs, summing to 3.4 min.", "BoltzTraP2, band interpolation and Boltzmann transport, 5 runs (10 atoms, 6 bands): from 4 s (40 irreducible k-points) to 15 s (1,350 irreducible k-points) on 4 vCPUs (AMD EPYC), summing to 34 s.", "Together these used 58 vCPU-minutes."]}}